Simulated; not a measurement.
{"series": "Mg in place of Ga at the dislocations of GaN", "what_changes": "the dislocation", "about": "These values are gathered from the members' own records, and the series may have further members that aren't given here. A pair of members is compared in the methods that have both. The methods disagree on it if two put it in opposite orders, each by more than any stated margin, and it's otherwise too close to tell if one is within that margin. Signs are counted likewise. A percentage is null where the mean size is within the margin. Agreement between methods doesn't show that they're right.", "quantities": [{"quantity": "the binding energy at the best place found, with the Fermi level at mid-gap unless a note says otherwise, in eV (positive for attraction)", "methods_and_checks": ["Plane-wave PAW DFT, on periodic arrays of dislocations 1 to 4 nm apart. r²SCAN relaxed the structures, and the other methods are single points. This kind of calculation missed its small check against measurements. In Si, r²SCAN binds neutral O 44% and neutral B 90% more strongly than measured, and neutral Au 53% more weakly, though measurements average over sites. A weaker check of sites, mostly against images of nitride alloys, passed with 9 of 10: in eight cases in GaN, AlN and diamond (four from one experiment) r²SCAN puts the solute on the observed side of the core, as its size alone would, and in GaN it picks the dislocation that gathers more Al, but not the one that gathers more Mg. Binding energies in other hosts, and the charge levels, are unchecked."], "members": [{"member": "perfect basal screw dislocation (shuffle set)", "note": "Its charge is −1 at the core and −1 in the perfect crystal.", "r²SCAN": 0.7, "HSE06": 0.71, "dielectric-dependent r²SCAN hybrid": 0.74}, {"member": "threading edge (a-type) dislocation (5/7 ring)", "note": "Its charge is 0 at the core and −1 in the perfect crystal. Its Fermi level is 51% of the way up the gap. Its record lists doubts.", "r²SCAN": 0.9, "HSE06": 0.99, "dielectric-dependent r²SCAN hybrid": 1.03}, {"member": "threading edge (a-type) dislocation (8 ring)", "note": "Its charge is −1 at the core and −1 in the perfect crystal. Its record lists doubts.", "r²SCAN": 1.09, "HSE06": 1.11, "dielectric-dependent r²SCAN hybrid": 1.17}, {"member": "threading screw (c-type) dislocation", "note": "Its charge is +1 at the core and −1 in the perfect crystal.", "r²SCAN": 0.67, "HSE06": 0.92, "dielectric-dependent r²SCAN hybrid": 0.85}, {"member": "threading mixed (a+c) dislocation", "note": "Its charge is −1 at the core and −1 in the perfect crystal. Its record lists doubts.", "r²SCAN": 0.94, "HSE06": 0.97, "dielectric-dependent r²SCAN hybrid": 1.02}], "agreement": {"margin": 0.03, "all methods": {"on_each_member's_sign": {"agree": 5, "disagree": 0}, "on_each_pair's_order": {"agree": 8, "disagree": 0, "too_close_to_tell": 2}}, "HSE06 against r²SCAN": {"on_each_member's_sign": {"agree": 5, "disagree": 0}, "on_each_pair's_order": {"agree": 8, "disagree": 0, "too_close_to_tell": 2}, "mean_difference": 0.08, "mean_absolute_difference_as_percent_of_the_mean_size": 9.3, "mean_absolute_difference_in_changes_between_members_as_percent_of_their_mean_size": 50.9}, "dielectric-dependent r²SCAN hybrid against r²SCAN": {"on_each_member's_sign": {"agree": 5, "disagree": 0}, "on_each_pair's_order": {"agree": 8, "disagree": 0, "too_close_to_tell": 2}, "mean_difference": 0.102, "mean_absolute_difference_as_percent_of_the_mean_size": 11.9, "mean_absolute_difference_in_changes_between_members_as_percent_of_their_mean_size": 30.6}}}]}